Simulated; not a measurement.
{"material": "amorphous SiO₂/largely crystalline HfO₂ with an oxide layer of Pr", "family": "dipole layers between amorphous silica and largely crystalline hafnia", "design": {"dopant": "Pr", "codopant": null, "share": 50}, "added_cations_1e14_per_cm2": {"Pr": 7.26}, "method": "Learned potentials made this structure. NEP89 quenched the two films, and PET-MAD relaxed them, and then, with every mass set to 25 u, melted the middle of the stack at 5000 K, held it at 3200 K for 4.5 ps, cooled it to 1400 K in 9 ps and then to 100 K, and relaxed it. r²SCAN in our DFT code at 500 eV (PAW, Γ point, dipole correction) then relaxed it for up to 12 steps, towards 0.12 eV/Å. Atoms tagged 0 stayed where the potentials put them, and those tagged 2 moved as one body. The undoped stacks' and crystalline oxides' values were calculated beforehand in our DFT code, with the same PAW files. A threshold shift is the vacuum step of a blank, which is the same stack with a layer of HfO₂, less this stack's. The learned potential is poor for open 4f shells, so it melted La in place of Pr, and only the DFT relaxation tells the two apart. There Pr is trivalent, with its 4f electrons held in the core, so their levels are left out of the gap.", "check_against_measurements": "This method missed its check: for six elements, differences between mean shifts were 0.32 V off, where 0.25 was allowed and predicting no change gives 0.44. That supports a large change's direction, and not its size. The other quantities are unchecked. No measured shift was compared for Pr.", "limits": "There is no silicon channel, gate metal or fixed charge, and the layer was put at the interface by hand. The potentials have no explicit long-range electrostatics. PET-MAD's energies favour large dipoles more than r²SCAN's do, so it probably exaggerates differences between layers. The slab's free faces can set its gap. The melt's height is fixed by an assumed volume for each oxide, which the added thickness mostly repeats.", "note": "This is one small glass. Its step scatters from glass to glass by 0.6 to 1.2 V, depending on the layer, so only the mean of many is a prediction. A state's shares are as our DFT code divides it among the atoms, and another division would give other shares.", "caution": "Some of these results are doubtful; see the notes after them.", "zero_of_the_shifts": "The blank only adds HfO₂ to HfO₂, which should shift nothing, yet its vacuum step lies 0.26 ± 0.05 V from that of the stack with no layer, for an unknown cause. So the zero of these shifts is unsure by about that much, and those from the blank were mostly more negative than the measured ones.", "threshold_shift_of_all_cells_V": {"mean": -0.682, "standard_error": 0.071, "cells": 128, "mean_from_the_stack_with_no_layer": -0.417}, "r2SCAN": {"vacuum_step_hafnia_less_silica_eV": -1.205, "slab_gap_eV": 3.938, "highest_filled_state_shares": {"O": 0.93, "Si": 0.01, "Hf": 0.02, "Pr": 0.05}, "lowest_empty_state_shares": {"O": 0.39, "Si": 0.0, "Hf": 0.6, "Pr": 0.01}, "threshold_shift_V": 0.237, "largest_force_left_eV_per_angstrom": 0.25, "dopants": {"Pr": {"effective_coordination_number": 5.94, "oxygen_bond_angstrom": 2.454, "share_of_its_oxygens_on_Si": 0.59, "share_of_its_oxygens_on_Hf": 0.5}}, "Si_O_Si_bridges": 40, "oxygens_on_one_Si": 16, "O_O_bonds": 0}, "structure_from_the_learned_potentials": {"cell_angstrom": [10.5, 10.5, 30.0], "elements": "O O O Si O O Si O O Si Si Si O O Si Si O Si O Si O Si Si Si O O Si O Si O O O Si Si O O Si O O Si O O Si O O O O O O O O O O Si O Si Si O O Si O O O O O O O O Si O O O O Hf Hf O O O O O O O O Hf Hf O O Hf O O O Hf O O O O Hf Hf O O O O Hf O Hf O O O Hf O Hf Hf O O O O O Hf Hf Hf O O O Hf Hf O O Hf O Hf O O O Hf O Hf O O O O Hf O Hf O Pr Pr O O O O O O Pr Pr O O O Pr O Pr Pr O Pr O", "tags": "01101111001111000100001000001101110101111011110100001100111001111000101021211221222121121211111111222211122221221211122112212211122222112112221111111111111111111111", "positions_angstrom": [[9.99, 1.163, 5.579], [6.989, 1.054, 11.061], [5.472, 2.127, 17.443], [6.334, 0.602, 7.369], [10.285, 8.284, 9.595], [10.3, 6.64, 14.172], [1.198, 1.083, 11.135], [0.936, 8.193, 12.241], [8.33, 4.993, 8.071], [7.31, 4.896, 9.335], [0.452, 3.86, 11.8], [3.769, 7.496, 9.541], [8.942, 8.704, 11.997], [0.262, 3.941, 10.154], [10.016, 8.405, 7.959], [2.273, 7.023, 7.189], [2.165, 5.665, 6.291], [0.998, 7.68, 13.827], [5.89, 4.426, 8.655], [10.462, 2.546, 6.368], [2.137, 4.033, 8.36], [7.879, 7.685, 6.145], [6.262, 7.193, 11.046], [8.198, 4.75, 6.454], [9.816, 9.944, 7.458], [5.176, 10.099, 6.817], [4.969, 8.501, 7.039], [7.59, 0.715, 6.35], [6.727, 2.72, 11.355], [7.234, 6.329, 10.058], [8.616, 7.689, 7.583], [2.515, 0.426, 11.769], [6.426, 2.625, 14.174], [10.305, 8.768, 11.172], [2.608, 6.528, 8.714], [7.646, 3.66, 10.374], [9.007, 10.452, 6.134], [7.359, 2.05, 15.359], [4.684, 6.709, 10.639], [6.302, 10.32, 10.19], [6.017, 4.151, 14.431], [3.49, 7.952, 6.594], [6.462, 7.029, 16.455], [2.406, 6.861, 14.064], [9.741, 4.447, 12.662], [7.452, 2.633, 12.855], [8.546, 9.016, 5.382], [10.029, 1.459, 14.421], [6.987, 0.029, 8.734], [0.841, 7.789, 7.238], [8.214, 6.169, 5.612], [1.482, 3.083, 6.007], [4.719, 0.174, 10.215], [5.202, 10.365, 13.916], [6.249, 7.796, 6.301], [5.566, 3.624, 7.256], [0.993, 3.036, 9.023], [5.121, 6.693, 15.604], [0.072, 10.415, 11.045], [2.477, 4.132, 6.775], [10.492, 2.224, 7.951], [5.277, 3.309, 11.564], [3.075, 8.697, 10.41], [5.198, 1.542, 13.95], [6.394, 6.621, 12.53], [5.664, 2.043, 7.569], [4.088, 3.887, 6.628], [4.992, 8.235, 8.628], [3.687, 9.967, 11.256], [6.736, 4.058, 6.208], [0.473, 2.204, 12.03], [9.41, 3.754, 6.024], [3.605, 0.41, 22.604], [8.669, 0.343, 20.362], [2.193, 5.667, 23.089], [2.72, 5.655, 20.812], [2.37, 9.189, 21.03], [8.814, 2.168, 24.569], [8.816, 9.164, 24.57], [10.315, 4.411, 19.081], [1.078, 0.418, 22.804], [6.329, 3.919, 22.804], [0.756, 9.168, 24.616], [9.349, 2.044, 16.053], [10.109, 0.417, 24.196], [2.245, 0.688, 18.786], [7.91, 3.63, 18.723], [2.194, 9.167, 23.09], [5.356, 6.994, 20.126], [8.814, 5.669, 24.571], [8.208, 7.36, 18.746], [8.966, 3.798, 20.477], [5.153, 4.172, 19.292], [6.027, 8.326, 17.405], [0.542, 2.442, 17.041], [4.636, 9.456, 19.757], [3.468, 7.579, 20.388], [6.231, 2.456, 19.229], [8.857, 7.412, 22.612], [3.564, 9.165, 24.562], [8.857, 0.412, 22.613], [0.755, 2.168, 24.617], [1.125, 2.293, 18.896], [7.108, 0.384, 19.059], [9.261, 7.508, 20.475], [6.33, 0.42, 22.804], [3.604, 3.914, 22.606], [1.076, 3.917, 22.801], [4.857, 7.417, 24.191], [9.996, 1.893, 20.047], [7.445, 9.168, 23.097], [2.192, 2.168, 23.089], [7.608, 9.048, 20.987], [6.003, 2.167, 24.618], [7.595, 2.258, 20.959], [0.479, 6.882, 20.01], [6.732, 5.601, 17.216], [4.857, 0.416, 24.19], [10.109, 3.916, 24.195], [1.447, 5.783, 18.582], [9.764, 9.422, 19.576], [1.079, 7.416, 22.803], [6.33, 7.419, 22.806], [3.632, 3.799, 20.474], [4.857, 3.917, 24.19], [6.004, 5.667, 24.618], [2.443, 5.622, 16.748], [6.366, 8.451, 19.434], [8.261, 5.649, 20.888], [7.444, 2.168, 23.096], [3.562, 2.165, 24.56], [3.564, 5.668, 24.561], [0.757, 5.666, 24.616], [10.109, 7.416, 24.195], [2.246, 2.24, 20.942], [8.712, 5.231, 17.623], [3.606, 7.413, 22.605], [4.733, 1.912, 20.457], [10.417, 6.351, 17.308], [8.854, 3.916, 22.613], [7.444, 5.668, 23.098], [6.004, 9.169, 24.617], [3.341, 0.392, 20.396], [2.724, 7.441, 18.552], [4.134, 4.965, 12.864], [1.176, 4.706, 14.933], [4.509, 9.657, 12.62], [8.813, 0.211, 16.758], [1.84, 4.457, 12.368], [3.307, 4.027, 14.764], [6.784, 10.044, 14.065], [1.684, 1.758, 9.753], [9.766, 8.627, 16.985], [3.191, 7.967, 16.1], [9.112, 4.231, 15.964], [6.486, 8.812, 10.789], [2.439, 3.87, 18.811], [4.551, 4.335, 16.655], [4.48, 9.854, 15.273], [8.206, 5.73, 13.77], [8.713, 0.332, 12.984], [0.97, 8.744, 15.098], [6.403, 0.196, 16.617], [7.916, 7.36, 15.786]]}, "structure_after_r2SCAN": {"cell_angstrom": [10.5, 10.5, 30.0], "elements": "O O O Si O O Si O O Si Si Si O O Si Si O Si O Si O Si Si Si O O Si O Si O O O Si Si O O Si O O Si O O Si O O O O O O O O O O Si O Si Si O O Si O O O O O O O O Si O O O O Hf Hf O O O O O O O O Hf Hf O O Hf O O O Hf O O O O Hf Hf O O O O Hf O Hf O O O Hf O Hf Hf O O O O O Hf Hf Hf O O O Hf Hf O O Hf O Hf O O O Hf O Hf O O O O Hf O Hf O Pr Pr O O O O O O Pr Pr O O O Pr O Pr Pr O Pr O", "tags": "01101111001111000100001000001101110101111011110100001100111001111000101021211221222121121211111111222211122221221211122112212211122222112112221111111111111111111111", "positions_angstrom": [[9.99, 1.163, 5.579], [6.967, 1.049, 11.042], [5.623, 2.181, 17.262], [6.334, 0.602, 7.369], [10.272, 8.264, 9.58], [10.323, 6.555, 14.096], [1.216, 1.05, 11.09], [0.922, 8.152, 12.186], [8.33, 4.993, 8.071], [7.31, 4.896, 9.335], [0.489, 3.821, 11.735], [3.771, 7.485, 9.53], [8.929, 8.725, 11.967], [0.263, 3.924, 10.106], [10.016, 8.405, 7.959], [2.273, 7.023, 7.189], [2.165, 5.665, 6.291], [1.026, 7.571, 13.737], [5.89, 4.426, 8.655], [10.462, 2.546, 6.368], [2.137, 4.033, 8.36], [7.879, 7.685, 6.145], [6.257, 7.181, 11.039], [8.198, 4.75, 6.454], [9.816, 9.944, 7.458], [5.176, 10.099, 6.817], [4.969, 8.501, 7.039], [7.59, 0.715, 6.35], [6.705, 2.723, 11.294], [7.242, 6.33, 10.049], [8.616, 7.689, 7.583], [2.523, 0.402, 11.748], [6.442, 2.579, 14.087], [10.292, 8.755, 11.15], [2.608, 6.528, 8.714], [7.661, 3.641, 10.331], [9.007, 10.452, 6.134], [7.447, 1.943, 15.181], [4.687, 6.695, 10.619], [6.29, 10.3, 10.179], [6.016, 4.087, 14.394], [3.49, 7.952, 6.594], [6.397, 6.925, 16.239], [2.454, 6.78, 13.897], [9.771, 4.37, 12.589], [7.464, 2.67, 12.772], [8.546, 9.016, 5.382], [10.123, 1.407, 14.303], [6.987, 0.029, 8.734], [0.841, 7.789, 7.238], [8.214, 6.169, 5.612], [1.482, 3.083, 6.007], [4.711, 0.16, 10.179], [5.233, 10.29, 13.835], [6.249, 7.796, 6.301], [5.566, 3.624, 7.256], [1.012, 3.013, 9.006], [5.111, 6.638, 15.315], [0.079, 10.393, 11.005], [2.477, 4.132, 6.775], [10.492, 2.224, 7.951], [5.27, 3.33, 11.501], [3.058, 8.683, 10.375], [5.256, 1.468, 13.833], [6.379, 6.58, 12.507], [5.664, 2.043, 7.569], [4.088, 3.887, 6.628], [4.992, 8.235, 8.628], [3.682, 9.943, 11.216], [6.736, 4.058, 6.208], [0.482, 2.172, 11.959], [9.41, 3.754, 6.024], [3.826, 0.337, 22.32], [8.844, 0.256, 20.046], [2.413, 5.594, 22.804], [2.895, 5.593, 20.51], [2.556, 9.139, 20.749], [9.034, 2.096, 24.284], [9.036, 9.091, 24.285], [10.947, 4.179, 19.354], [1.298, 0.345, 22.519], [6.549, 3.846, 22.52], [0.976, 9.095, 24.331], [9.408, 1.984, 15.909], [10.33, 0.344, 23.911], [2.444, 0.666, 18.449], [8.228, 3.629, 18.432], [2.414, 9.094, 22.805], [5.551, 7.009, 19.907], [9.035, 5.596, 24.286], [8.261, 7.3, 18.464], [9.254, 3.712, 20.217], [5.489, 4.171, 19.281], [6.12, 8.302, 17.103], [0.599, 2.661, 16.806], [4.77, 9.416, 19.398], [3.655, 7.537, 20.102], [6.437, 2.454, 19.031], [9.077, 7.339, 22.327], [3.784, 9.092, 24.278], [9.078, 0.34, 22.328], [0.976, 2.095, 24.332], [1.334, 2.297, 18.614], [7.233, 0.292, 18.807], [9.384, 7.407, 20.187], [6.55, 0.347, 22.519], [3.824, 3.841, 22.321], [1.296, 3.844, 22.516], [5.077, 7.344, 23.906], [10.159, 1.728, 19.642], [7.666, 9.095, 22.812], [2.412, 2.095, 22.804], [7.811, 8.964, 20.71], [6.224, 2.094, 24.333], [7.827, 2.172, 20.676], [0.64, 6.914, 19.718], [6.507, 5.559, 17.131], [5.077, 0.343, 23.905], [10.33, 3.844, 23.91], [1.588, 5.681, 18.402], [9.866, 9.313, 19.174], [1.299, 7.344, 22.518], [6.551, 7.346, 22.521], [3.84, 3.737, 20.208], [5.077, 3.844, 23.905], [6.224, 5.594, 24.333], [2.413, 5.598, 16.531], [6.526, 8.447, 19.143], [8.487, 5.555, 20.568], [7.664, 2.095, 22.811], [3.782, 2.092, 24.275], [3.784, 5.596, 24.276], [0.977, 5.593, 24.331], [10.33, 7.343, 23.91], [2.421, 2.174, 20.648], [8.538, 5.264, 17.244], [3.826, 7.34, 22.32], [4.912, 1.833, 20.158], [10.39, 6.086, 17.251], [9.075, 3.843, 22.328], [7.665, 5.595, 22.813], [6.224, 9.096, 24.332], [3.493, 0.336, 20.074], [2.911, 7.348, 18.282], [4.144, 4.976, 12.847], [1.141, 4.575, 14.811], [4.518, 9.584, 12.555], [8.89, 0.11, 16.52], [1.87, 4.418, 12.291], [3.301, 3.889, 14.64], [6.811, 9.948, 13.983], [1.714, 1.725, 9.708], [9.812, 8.507, 16.83], [3.228, 7.91, 15.92], [8.998, 4.181, 15.646], [6.485, 8.795, 10.77], [2.836, 3.768, 18.429], [4.487, 4.251, 16.526], [4.507, 9.83, 15.202], [8.213, 5.59, 13.64], [8.693, 0.371, 12.871], [1.038, 8.614, 15.039], [6.448, 0.183, 16.455], [7.963, 6.977, 15.702]]}, "notes_on_the_results": {"known_limit": "Where our DFT code holds a lanthanide's 4f shell in the core, it uses pslibrary's PAW files with an added f projector. That projector was set by agreement with VASP, so a repeat in VASP isn't wholly independent. "}, "run_times": ["melt and quench of 2 cells with the learned potential PET-MAD, 64 runs (164 atoms): 1,977 to 4,476 s each on 4 vCPUs (AMD EPYC, Intel Xeon).", "r²SCAN relaxation in our DFT code, 128 runs (164 atoms): 141 to 1,120 s each on 16 vCPUs (AMD EPYC, Intel Xeon).", "HSE06 single point in our DFT code, 4 runs (164 atoms): 504 to 854 s each on 16 vCPUs (AMD EPYC, Intel Xeon)."]}